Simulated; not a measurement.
{"formula": "YbVO4", "space_group": "I4_1/amd", "property": "a calculation that gave no result", "of": {"calculation": "the dielectric response"}, "method": {"name": "the dielectric response, for the crystal as relaxed in r²SCAN", "program": "dft"}, "notes": ["Perturbation theory here doesn't take r²SCAN with spin. So this calculation moves atoms for the vibrations and the Born charges, and takes the electronic permittivity from HSE06, or failing that from PBEsol. It also repeats the whole in PBEsol, for comparison.", "The remaining notes are on the crystal's structure and ground state.", "r²SCAN binds trivalent Yb too weakly, by about 0.6 eV for each Yb atom beyond its usual error, and divalent YbCl₂ by 0.4, in our tests against measurement. It also puts Yb's filled 4f levels too high, which narrows the gap of a compound of divalent Yb or closes it.", "Beside the open 4f shell of trivalent Ce, Eu or Yb, the gap in r²SCAN usually opens at the 4f levels, and was 4 to 8 times too narrow in our tests on five oxides.", "r²SCAN can choose the wrong magnetic order, or give one to a crystal that really has none."], "caution": "The crystal's structure or ground state is in some doubt; see the notes after the results.", "structure": {"origin_choice": 2, "cell": {"a": 7.039, "c": 6.227}, "sites": [["Yb", "4a", 0, 0.75, 0.125], ["V", "4b", 0, 0.25, 0.375], ["O", "16h", 0, 0.0637, 0.1998]], "relaxed_in": "r²SCAN", "starting_structure": "a calculated one from the Materials Project"}, "ground_state": {"method": "r²SCAN", "program": "dft", "energy_above_hull_meV_per_atom": 0, "magnetic_order": "ferromagnetic", "kind_of_order_is_decided_in_this_method": false}, "notes_on_the_results": {"notes": ["The electrons settled in another state.", "The remaining notes are on the crystal's structure and ground state.", "The magnetic order is undecided, since no other order was obtained on this structure.", "The bands are those of the cell of 48 atoms that gives the energy. It is made of copies or near copies of a smaller one, of 12 atoms, but a fresh run in that ended 8.3 meV per atom higher, with a gap of 0.80 eV on its own k-mesh. Such a difference can come from another state of the electrons, from a slight distortion that is lost, or from the k-mesh.", "A further start on the same structure and k-points, with the DFT code's light search for a lower state, ended at the same energy. That search tries few states, and is no full test of this one's stability, so there may be a lower one, with other bands.", "No gap with spin–orbit coupling is given, since the r²SCAN runs with it weren't set up from these bands."]}, "run_times": {"this_calculation": ["r²SCAN single point with Berry-phase polarisation (12 atoms, 7×7×7 k-mesh, spin-polarised): 61 s on 16 vCPUs (Intel Xeon)."]}}